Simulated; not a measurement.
{"formula": "SrAgTeI", "space_group": "R-3m", "property": "one free layer's structure and bands, and the energy to peel it off the crystal", "method": {"name": "r²SCAN+rVV10, with HSE06 for the gap that is marked so", "program": "dft", "known_error": "In our tests its exfoliation energies lay within the wide scatter of measurements for three crystals and 35% under the one measurement for a fourth, the gaps of 11 monolayers were on average a fifth narrower than tunnelling spectra give on a substrate (which itself narrows them), and the ionisation energies of three dichalcogenides were within 0.15 eV of the usual values on a substrate, so that with the narrow gaps their affinities came out 0.4 to 0.6 eV too large, while wide-gap BN's ionisation energy was 1.5 eV too small. Those tests were all without HSE06."}, "notes": ["The layer's other figures leave out spin–orbit coupling.", "The shortest contact between the crystal's layers is I–I.", "The layer was relaxed with about 14 Å of vacuum between its images, keeping its symmetry, and wasn't tested for distortions or unstable vibrations. Its cell is converged to about 0.3% by its stress, with any steps made between relaxations in fixed cells.", "The space group and the ground state are the bulk crystal's, as are the sizes of the errors in the later notes, though their warnings about the method hold for the layer too.", "The remaining notes are on the crystal's structure and ground state.", "r²SCAN+rVV10 puts Cu's and Ag's filled d levels too high, so such a compound's gap is typically 0.6 to 1.1 eV too narrow, and can close.", "With spin–orbit coupling a gap in r²SCAN+rVV10 is usually too narrow, so it needn't be nearer the real one than the gap without."], "caution": "Some of these results are doubtful; see the notes after them.", "structure": {"free_layer": {"layer_group_in_its_standard_setting": "p-3m1", "cell": {"a": 4.681, "b": 4.681, "gamma": 120.0}, "columns": ["element", "x", "y", "height_Å"], "atoms": [["Ag", 0.3333, 0.6667, -0.936], ["Ag", 0.6667, 0.3333, 0.936], ["Sr", 0.0, 0.0, -3.833], ["Sr", 0.0, 0.0, 3.833], ["Te", 0.6667, 0.3333, -1.93], ["Te", 0.3333, 0.6667, 1.93], ["I", 0.3333, 0.6667, -5.674], ["I", 0.6667, 0.3333, 5.674]], "relaxed_in": "r²SCAN+rVV10"}, "bulk_crystal": {"cell": {"a": 4.681, "c": 44.051}, "sites": [["Ag", "6c", 0, 0, 0.188], ["Sr", "6c", 0, 0, 0.4131], ["Te", "6c", 0, 0, 0.1229], ["I", "6c", 0, 0, 0.2952]], "relaxed_in": "r²SCAN+rVV10", "starting_structure": "a calculated one from the Alexandria database"}}, "values": {"exfoliation_energy_meV_per_Å2": 10.9, "exfoliation_energy_meV_per_atom": 26, "layer_band_gap_eV": 2.28, "layer_gap_is_direct": true, "layer_valence_top_at": "Γ", "layer_conduction_bottom_at": "Γ", "layer_band_gap_hse06_eV": 2.7, "layer_band_gap_with_spin_orbit_eV": 2.08, "layer_ionisation_energy_eV": 5.67, "layer_electron_affinity_eV": 3.38, "layer_magnetic_order": "none", "layer_thickness_between_outermost_nuclei_Å": 11.35, "layer_strain_when_freed_percent": 0.0, "layer_spacing_in_the_crystal_Å": 14.68, "shortest_contact_between_layers_Å": 4.31}, "ground_state": {"method": "r²SCAN+rVV10", "program": "dft", "energy_above_hull_meV_per_atom": 21, "magnetic_order": "none"}, "notes_on_the_results": {"notes": ["Where the edges lie is less sure than the gap, since other valleys may come close.", "In HSE06, by the DFT code, at the same positions and without spin–orbit coupling, the layer's gap is 2.70 eV, direct or nearly so. The crystal's gap in HSE06 is 2.61 eV.", "In the DFT code's r²SCAN+rVV10, the layer's gap is 2.08 eV with spin–orbit coupling and 2.28 eV without."]}, "run_times": {"this_property": ["r²SCAN+rVV10 single point, 7 runs (8 atoms): from 6 s (25 k-points, cell with vacuum) to 21 s (50 k-points) on 4 vCPUs (Intel Xeon), summing to 93 s.", "r²SCAN+rVV10 relaxation in a fixed cell, 2 runs (8 atoms, 25 k-points, cell with vacuum): 11 s (5 steps) and 18 s (4 steps) on 4 vCPUs.", "r²SCAN+rVV10 single point with band energies, 4 runs (8 atoms, 25 k-points, cell with vacuum): from 10 s (bands at 6 k-points) to 35 s (bands at 26 k-points) on 4 vCPUs (Intel Xeon), summing to 81 s.", "HSE06 single point with band energies, 2 runs (8 atoms): 11 s (49 k-points, bands at 1 k-point) and 38 s (25 k-points, bands at 3 k-points, cell with vacuum) on 16 vCPUs.", "r²SCAN+rVV10+SOC single point with band energies, 2 runs (8 atoms, 25 k-points, cell with vacuum): 7 s (with a search for the band edges over many further k-points) and 26 s (bands at 8 k-points) on 16 vCPUs.", "Together these used 35 vCPU-minutes."]}}